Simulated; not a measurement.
{"formula": "TiCo4Zn", "space_group": "F-43m", "property": "plasma frequency and Fermi velocity", "method": {"name": "r²SCAN", "program": "The DFT code and BoltzTraP2 26.3.1", "known_error": "In our tests on 28 metals, its plasma frequencies missed the measured ones by 13% in the median and were mostly too high, most of all in the magnets Fe and FeSn, at 1.7 and 2.6 times the measured."}, "notes": ["BoltzTraP2 interpolated the bands from 256 irreducible k-points. The sums over the Fermi surface are at 300 K, without spin–orbit coupling. The plasma frequency is Drude's, unscreened. All electrons are taken to have one mean free path λ, which isn't calculated. Correlations that make electrons heavier are left out.", "These are the figures of the magnetic order that is given, and can change much with that order.", "The remaining notes are on the crystal's structure and ground state.", "r²SCAN puts the magnetic metals Cr, Fe and Co too low in energy beside many of their compounds, so one that has been made can seem unstable, most of all where that element is among its competing phases.", "r²SCAN can give a metal moments that are too large, or that the real one lacks, and can choose the wrong order."], "values": {"plasma_frequency_eV": 4.07, "rms_fermi_velocity_1e5_m_per_s": 2.69, "resistivity_times_mean_free_path_1e-16_ohm_m2": 8.82, "spin_polarisation_of_current_percent": 7}, "structure": {"cell": {"a": 6.644}, "sites": [["Ti", "4a", 0, 0, 0], ["Co", "16e", 0.6252, 0.6252, 0.6252], ["Zn", "4c", 0.25, 0.25, 0.25]], "relaxed_in": "r²SCAN", "starting_structure": "a calculated one from the Alexandria database"}, "ground_state": {"method": "r²SCAN", "program": "dft", "energy_above_hull_meV_per_atom": 66, "magnetic_order": "ferrimagnetic"}, "notes_on_the_results": {"notes": ["The mean plasma frequency is 2.99 eV for the majority spin and 2.77 eV for the minority spin, which add in squares. In these sums the two spins have 0.24 and 0.84 states per eV and atom, with root-mean-square velocities of 4.18 and 2.07 × 10⁵ m/s. With one relaxation time, the current's spin polarisation is 7%, in favour of the majority spin."]}, "run_times": {"this_property": ["r²SCAN single point with band energies, 2 runs (6 atoms, 11×11×11 k-mesh, spin-polarised): 21 s (bands at 45 k-points) and 26 s (bands at 104 k-points) on 4 vCPUs (Intel Xeon).", "r²SCAN single point with band energies, 3 runs (6 atoms, 11×11×11 k-mesh, spin-polarised): from 9 s (bands at 256 k-points) to 18 s (bands at 320 k-points) on 16 vCPUs, summing to 38 s.", "BoltzTraP2, band interpolation and Boltzmann transport, 3 runs (6 atoms, 11 bands): from 10 s (45 irreducible k-points) to 18 s (256 irreducible k-points) on 4 vCPUs (Intel Xeon), summing to 42 s.", "Together these used 16 vCPU-minutes."]}}